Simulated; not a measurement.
{"formula": "V3WMo4", "space_group": "P4/mmm", "property": "orbital make-up of the electronic states", "method": {"name": "r²SCAN, with Löwdin's projections of the states", "program": "our DFT code", "known_error": "In our tests on 61 crystals, our DFT code and VASP agreed within 0.05 eV on a centre and 1 point on a share nine times in ten, but another choice of orbitals often changes a share by 10 to 60% of itself, and typically moves a centre by 0.1 eV, or by 0.3 for an early metal's d and 0.7 for a metal's p."}, "notes": ["Our DFT code projects the states on free atoms' orbitals, made orthogonal by Löwdin's method, and our own script averages over energy, so counts and shares are approximate.", "A shell's centre is the mean energy of the middle 80% of its filled states, over all its element's atoms, and its marks are the means around their 10% and 90% points. Its count includes its share of the bonds, so a formally empty shell has one too.", "Energies are from the Fermi level, and states are counted down to −17 eV. A shell may have gaps between its marks, so its centre is a mean and needn't be a level. Weight in a distant band can pull a mark far out, and the centre too.", "Densities of states are of both spins, and are converged to about 5%, except beside narrow peaks and in dips. Those at the Fermi level are averaged over about 0.1 eV, so beside a steep edge they take in its tail.", "The rest of the states lies in shells that aren't named, such as most elements' outer s, or in no orbital, as between the atoms. Most metals' empty p shells aren't projected on, so their neighbours' counts and shares take in part of that weight.", "These states are calculated without spin–orbit coupling, which would split W 5d."], "values": {"filled_shells": {"V 3d": {"electrons_per_atom": 3.9, "centre_eV": -1.67, "lower_mark_eV": -3.7, "upper_mark_eV": -0.5}, "W 5d": {"electrons_per_atom": 4.9, "centre_eV": -2.73, "lower_mark_eV": -4.3, "upper_mark_eV": -0.9}, "Mo 4d": {"electrons_per_atom": 5.3, "centre_eV": -2.32, "lower_mark_eV": -4.1, "upper_mark_eV": -0.7}}, "states_at_the_fermi_level_per_eV_per_atom": 0.53, "mean_states_per_eV_per_atom_in_ranges_from_the_fermi_level": {"−1.5 to 0 eV": 1.26, "−0.3 to 0 eV": 0.6, "0 to 0.3 eV": 0.47, "0 to 1.5 eV": 0.63}, "shares_at_the_fermi_level_percent": {"Mo 4d": 37, "V 3d": 36, "W 5d": 6, "the rest": 20}, "states_at_the_fermi_level_per_eV_per_atom_of_its_element": {"V 3d": 0.51, "W 5d": 0.26, "Mo 4d": 0.39}}, "structure": {"cell": {"a": 4.367, "c": 6.163}, "sites": [["V", "1a", 0, 0, 0], ["V", "1b", 0, 0, 0.5], ["V", "1c", 0.5, 0.5, 0], ["W", "1d", 0.5, 0.5, 0.5], ["Mo", "4i", 0, 0.5, 0.2471]], "relaxed_in": "r²SCAN", "starting_structure": "a calculated one from the Alexandria database"}, "ground_state": {"method": "r²SCAN", "program": "our DFT code", "energy_above_hull_meV_per_atom": 4, "magnetic_order": "none"}, "notes_on_the_results": {"notes": ["Within 1.5 eV of the Fermi level the density of states, per eV and atom and averaged over about 0.1 eV, is highest (1.70) at −1.05 eV. It stays above half of that from −2.93 to −0.33 eV, which reaches beyond those 1.5 eV. Within 1.5 eV of the Fermi level it is lowest (0.43) at +0.25 eV."]}, "run_times": {"this_property": ["Our DFT code, r²SCAN single point with density of states (8 atoms, 384 k-points, 2,475-point k-mesh for the density of states): 27 s on 4 vCPUs (AMD EPYC)."]}}